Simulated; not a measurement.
{"formula": "YAgIn6", "space_group": "Cmmm", "property": "plasma frequency and Fermi velocity", "method": {"name": "r²SCAN", "program": "The DFT code and BoltzTraP2 26.3.1", "known_error": "In our tests on 28 metals, its plasma frequencies missed the measured ones by 13% in the median and were mostly too high, most of all in the magnets Fe and FeSn, at 1.7 and 2.6 times the measured."}, "notes": ["BoltzTraP2 interpolated the bands from 3140 irreducible k-points. The sums over the Fermi surface are at 300 K, without spin–orbit coupling. The plasma frequency is Drude's, unscreened. All electrons are taken to have one mean free path λ, which isn't calculated. Correlations that make electrons heavier are left out."], "values": {"plasma_frequency_eV": 5.51, "rms_fermi_velocity_1e5_m_per_s": 7.74, "resistivity_times_mean_free_path_1e-16_ohm_m2": 13.7, "lowest_plasma_frequency_eV": 4.98, "highest_plasma_frequency_eV": 5.79, "resistivity_times_mean_free_path_along_best_axis_1e-16_ohm_m2": 12.5, "resistivity_times_mean_free_path_along_worst_axis_1e-16_ohm_m2": 15.5}, "structure": {"cell": {"a": 7.486, "b": 10.846, "c": 4.848}, "sites": [["Y", "2a", 0, 0, 0], ["Ag", "2b", 0.5, 0, 0], ["In", "4e", 0.25, 0.25, 0], ["In", "4h", 0.2993, 0, 0.5], ["In", "4j", 0, 0.2079, 0.5]], "relaxed_in": "r²SCAN", "starting_structure": "a calculated one from the Alexandria database"}, "ground_state": {"method": "r²SCAN", "program": "dft", "energy_above_hull_meV_per_atom": 89, "magnetic_order": "none"}, "notes_on_the_results": {"notes": ["The plasma frequency is 5.79 eV along b, 5.74 along c and 4.98 along a, with a root mean square of 5.51. On their own k-mesh, these sums have 0.48 states per eV and atom at the Fermi level.", "The resistivity times λ is 12.5 × 10⁻¹⁶ Ω m² along c, 13.4 along b and 15.5 along a, with a harmonic mean of 13.7."]}, "run_times": {"this_property": ["r²SCAN single point with band energies (8 atoms, 240 k-points, bands at 80 k-points): 12 s on 4 vCPUs (AMD EPYC).", "r²SCAN single point with band energies, 9 runs (8 atoms, 240 k-points): from 10 s (bands at 186 k-points) to 81 s (bands at 1,178 k-points) on 16 vCPUs, summing to 4.1 min.", "BoltzTraP2, band interpolation and Boltzmann transport, 5 runs (8 atoms): from 8 s (5 bands, 80 irreducible k-points) to 93 s (6 bands, 3,140 irreducible k-points) on 4 vCPUs (AMD EPYC), summing to 2.4 min.", "Together these used 75 vCPU-minutes."]}}